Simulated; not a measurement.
{"formula": "Cd4ZnS5", "space_group": "R3m", "property": "point defect", "of": {"defect": "S on Zn's site"}, "method": {"name": "HSE06 supercell at one k-point, with the atoms held where r²SCAN left them after a search in PBEsol, and corrected for its size", "program": "VASP 6.6.1, with our DFT code for the band gap and the permittivities, and pydefect 0.10.1 for the correction", "known_error": "This sort of defect wasn't checked systematically, but donors' levels deeper than 0.1 eV were 0.3 eV from measured ones on average, and anion vacancies' 0.5 eV."}, "notes": ["Charges from +4 to −2 were calculated, in a supercell of 70 atoms whose images lie 10.8 Å apart. There, at one mean-value k-point, away from Γ, VASP relaxed 27 defect structures with PBEsol, and then, with r²SCAN, the best at each charge that the defect held. A relaxation stops, often at its first step in the second functional, once it is predicted to gain under 4 meV more in the first or 8 meV in the second, and that gain is counted. One that runs out of steps may have up to 50 meV left. The size correction (after Kumagai and Oba) uses a static permittivity of 8.9 to 9.4 by axis.", "Only the nearest neighbours are listed, so longer bonds may be left out.", "The remaining notes are on the crystal's structure and ground state.", "The gap in r²SCAN is typically 20 to 30% too narrow, by our tests."], "caution": "Some of these results are doubtful; see the notes after them.", "values": {"host_band_gap_eV": 2.2, "stable_charges": [1, 0, -2], "further_charges_may_be_stable": true, "transition_levels": [{"charges": "+1/0", "above_valence_band_eV": 0.59, "below_conduction_band_eV": 1.61}, {"charges": "0/-2", "above_valence_band_eV": 1.95, "below_conduction_band_eV": 0.25}]}, "structure": {"cell": {"a": 4.078, "c": 50.371}, "sites": [["Cd", "3a", 0, 0, 0], ["Cd", "3a", 0, 0, 0.1963], ["Cd", "3a", 0, 0, 0.4019], ["Cd", "3a", 0, 0, 0.5981], ["Zn", "3a", 0, 0, 0.7988], ["S", "3a", 0, 0, 0.0503], ["S", "3a", 0, 0, 0.2465], ["S", "3a", 0, 0, 0.4524], ["S", "3a", 0, 0, 0.6484], ["S", "3a", 0, 0, 0.8449]], "relaxed_in": "r²SCAN", "starting_structure": "a calculated one from the Alexandria database"}, "ground_state": {"method": "r²SCAN", "program": "our DFT code", "energy_above_hull_meV_per_atom": 24, "magnetic_order": "none"}, "notes_on_the_results": {"notes": ["VASP then ran HSE06 on five of the defect's structures and on the perfect cell, with the atoms held. Those are the states that were stable in r²SCAN or might become so, and the hybrid hasn't tested any other charge. The valence-band top is the perfect cell's highest level, moved by r²SCAN's step from its k-point to the true top, and the gap of 2.2 eV is HSE06's by our DFT code.", "As the Fermi level rises through the gap, the defect's charge goes from +1 to 0, then −2. (+1/0) lies 0.59 eV above the valence-band top and 1.61 eV below the conduction-band bottom. (0/−2) lies 1.95 eV above the valence-band top and 0.25 eV below the conduction-band bottom. It takes more than one electron at once, but there the charge −1 lies 0.04 eV higher, so near that a negative U isn't shown.", "Counting from the valence-band top, the study from r²SCAN's energies, in the same gap, has (+2/+1) at 0.04 eV; (+1/0) at 0.65 eV; (0/−1) at 1.81 eV; (−1/−2) at 1.87 eV.", "At a charge of +1, with one unpaired electron and 76% of the atoms' spin on three S, it has 2 S at 2.08 Å, where Zn had 4 S at 2.33 to 2.44 Å (of which 2 S are now 3.06 to 3.10 Å away), and lies 0.5 Å off the site. At a charge of 0, it has 2 S at 2.12 to 2.17 Å, where Zn had 4 S at 2.33 to 2.44 Å (of which 2 S are now 2.91 to 3.53 Å away), and lies 0.9 Å off the site. At a charge of −2, it has 1 S at 2.11 Å and 1 Cd at 2.50 Å, where Zn had 4 S at 2.33 to 2.44 Å (of which 3 S are now 3.18 to 3.69 Å away), and lies 1.7 Å off the site, and one S atom has moved 1.0 Å away from the defect's site.", "At a charge of +2, HSE06 leaves a force of 0.7 eV/Å, net of any in the perfect cell, on an atom of a localised state that misses being stable by 0.00 eV, so that state might gain up to some tenths of an eV by relaxing.", "That near the conduction-band bottom, and at so high a charge, (0/−2) may not lie in the gap at all, given the error of the correction for the cell's size."]}, "run_times": {"this_property": ["Our DFT code, r²SCAN single point (10 atoms, 49 k-points): 5 s on 4 vCPUs (AMD EPYC 9R45).", "Our DFT code, HSE06 single point (10 atoms, 49 k-points): 45 s on 16 vCPUs (AMD EPYC).", "Our DFT code, r²SCAN single point with band energies (10 atoms, 100 k-points, bands at 4 k-points): 14 s on 4 vCPUs (Intel Xeon 6975P-C).", "Our DFT code, r²SCAN DFPT Γ-point phonons, permittivity and Born charges with their ground state (10 atoms, 100 k-points, further k-points of its own for the field's response): 55 s on 16 vCPUs (AMD EPYC).", "pydefect, finite-size charge corrections, 29 runs: 2 to 4 s each on 4 vCPUs, summing to 72 s.", "Its runs, timed or not, include those on the perfect crystal, and the semilocal search for the defect's structures."]}}